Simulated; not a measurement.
{"formula": "Lu2Mn2O7", "space_group": "Fd-3m", "property": "Bader charges", "method": {"name": "r²SCAN+U (U = 1.7 eV on Mn), with Bader's analysis of the density", "program": "our DFT code", "known_error": "In our tests on over 100 crystals, our DFT code's and VASP's mean charges of an element differed by 0.01 e in the median, and by about 0.3 e at most, in perchlorates, where our DFT code's match a calculation with all the electrons."}, "notes": ["Sites are numbered by element in the order of the structure's list, and are given only where an element's atoms differ by 0.05 e or more.", "A Bader charge is not an oxidation state: in a salt it's usually smaller, and in an alloy it also counts how the atoms share the space.", "Our own script averages the atoms' charges, and gives any maximum of the density on a bond between two like atoms of a non-metal or metalloid to those atoms.", "The remaining notes are on the crystal's structure and ground state.", "In our tests on oxides, the gap in r²SCAN with a U missed measured ones by 0.5 eV on average, and was about as often too wide as too narrow.", "r²SCAN+U can choose the wrong magnetic order, or give one to a crystal that really has none."], "structure": {"origin_choice": 2, "cell": {"a": 9.811}, "sites": [["Lu", "16c", 0, 0, 0], ["Mn", "16d", 0.5, 0.5, 0.5], ["O", "8a", 0.125, 0.125, 0.125], ["O", "48f", 0.4195, 0.125, 0.125]], "relaxed_in": "r²SCAN+U (U = 1.7 eV on Mn)", "starting_structure": "a calculated one from the Materials Project"}, "values": {"mean_charges_e": {"Lu": 2.23, "Mn": 2.04, "O": -1.22}, "charges_of_unlike_sites_e": {"O1": -1.42, "O2": -1.19}, "mean_basin_volumes_Å3": {"Lu": 11.4, "Mn": 6.8, "O": 11.7}}, "ground_state": {"method": "r²SCAN+U", "program": "our DFT code", "energy_above_hull_meV_per_atom": 0, "magnetic_order": "ferromagnetic"}, "run_times": {"this_property": ["Our DFT code, r²SCAN+U single point with Bader charges (22 atoms, 6×6×6 k-mesh, spin-polarised): 69 s on 4 vCPUs (AMD EPYC)."]}}